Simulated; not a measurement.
{"material": "amorphous SiO₂/largely crystalline HfO₂ with an oxide layer of Tl, at 10.9×10¹⁴ cations/cm²", "family": "thinner and thicker dipole layers between amorphous silica and largely crystalline hafnia", "design": {"dopant": "Tl", "codopant": null, "share": 50, "cations": 12}, "added_cations_1e14_per_cm2": {"Tl": 10.88}, "method": "Learned potentials made this structure. NEP89 quenched the two films, and PET-MAD relaxed them, and then, with every mass set to 25 u, melted the middle of the stack at 5000 K, held it at 3200 K for 4.5 ps, cooled it to 1400 K in 9 ps and then to 100 K, and relaxed it. r²SCAN at 500 eV (PAW, Γ point, dipole correction) then relaxed it for up to 12 steps, towards 0.12 eV/Å. Atoms tagged 0 stayed where the potentials put them, and those tagged 2 moved as one body. The undoped stacks' and crystalline oxides' values were calculated beforehand in the DFT code, with the same PAW files. A threshold shift is the vacuum step of a blank, which is the same stack with a layer of HfO₂, less this stack's. The blank's layer has as many cations as this one. What HSE06 adds to the blank is taken from a blank with eight. No cell was tested for whether bonds still join the silica to the hafnia.", "check_against_measurements": "At this dose the method failed its check. With La, Al and Y, mean shifts from the blank were 0.37 V off, where predicting no shift gives 0.29, though the three came out in the measured order. From the stack with no layer, which wasn't the check's zero, they were 0.20 V off. The measured values were interpolated or scaled from other doses, and the other elements and quantities are unchecked at this one. No measured shift was compared for Tl.", "limits": "There is no silicon channel, gate metal or fixed charge, and the layer was put at the interface by hand. The potentials have no explicit long-range electrostatics. PET-MAD's energies favour large dipoles more than r²SCAN's do, so it probably exaggerates differences between layers. The slab's free faces can set its gap. The melt's height is fixed by an assumed volume for each oxide, which the added thickness mostly repeats.", "note": "This is one small glass. Its step scatters from glass to glass by 0.6 to 1.2 V, depending on the layer, so only the mean of many is a prediction. A state's shares are as the DFT code divides it among the atoms, and another division would give other shares.", "zero_of_the_shifts": "The blank only adds HfO₂ to HfO₂, which should shift nothing, yet its vacuum step lies 0.41 ± 0.05 V from that of the stack with no layer, for an unknown cause. So the zero of these shifts is unsure by about that much, and those from the blank were mostly more negative than the measured ones.", "threshold_shift_of_all_cells_V": {"mean": -1.462, "standard_error": 0.076, "cells": 119, "mean_from_the_stack_with_no_layer": -1.042}, "r2SCAN": {"vacuum_step_hafnia_less_silica_eV": -0.943, "slab_gap_eV": 3.056, "highest_filled_state_shares": {"O": 0.58, "Si": 0.01, "Hf": 0.02, "Tl": 0.39}, "lowest_empty_state_shares": {"O": 0.28, "Si": 0.01, "Hf": 0.02, "Tl": 0.69}, "threshold_shift_V": -0.813, "largest_force_left_eV_per_angstrom": 0.268, "dopants": {"Tl": {"effective_coordination_number": 2.83, "oxygen_bond_angstrom": 2.541, "share_of_its_oxygens_on_Si": 0.43, "share_of_its_oxygens_on_Hf": 0.57}}, "Si_O_Si_bridges": 46, "oxygens_on_one_Si": 4, "O_O_bonds": 0}, "structure_from_the_learned_potentials": {"cell_angstrom": [10.5, 10.5, 30.0], "elements": "O O O O O O O O O Si O O Si Si O Si Si Si O O O O O O O Si O O O O O Si O O O O O O O O O O Si Si Si O Si O O O Si O O O Si Si O O Si Si Si O Si O Si Si O O Si O Si Si O Hf O O Hf Hf Hf O O Hf Hf O O O O Hf O O O O Hf Hf Hf Hf Hf O O O O Hf Hf O O O Hf O Hf O O O Hf Hf O O Hf O O Hf O Hf O O O Hf Hf O O O O O O Hf O O O O O O O O O O Tl O Tl Tl Tl Tl Tl Tl Tl O O Tl O O Tl Tl Tl O", "tags": "011011101101010001010010001001110010000111001101111111010001000001001111211122121221111211221111112221122222122211212222221212211111221222121111111111111111111111", "positions_angstrom": [[2.528, 2.356, 7.587], [2.563, 8.646, 13.306], [9.462, 0.719, 10.225], [9.384, 2.866, 5.314], [2.911, 2.855, 11.949], [10.492, 4.496, 11.93], [7.165, 7.083, 9.82], [5.701, 1.542, 7.972], [7.45, 2.284, 9.644], [1.712, 7.918, 9.764], [9.777, 0.232, 5.584], [0.876, 6.687, 10.544], [1.121, 2.605, 8.361], [8.152, 1.458, 10.816], [4.651, 5.591, 5.044], [5.046, 5.304, 8.199], [5.757, 1.38, 6.36], [9.822, 9.777, 9.588], [10.267, 6.33, 7.4], [7.073, 0.397, 11.481], [6.161, 8.542, 7.702], [0.676, 4.146, 8.204], [4.683, 9.84, 12.289], [8.3, 8.687, 6.032], [2.06, 7.514, 8.185], [2.782, 2.344, 5.968], [2.345, 0.284, 11.562], [6.246, 7.569, 5.259], [6.214, 5.723, 7.167], [8.961, 8.783, 10.491], [0.842, 9.284, 9.719], [10.096, 5.746, 10.997], [2.756, 3.814, 5.28], [6.211, 10.37, 5.885], [5.273, 2.706, 13.242], [10.495, 1.789, 7.52], [9.468, 9.701, 8.038], [2.093, 6.323, 5.875], [4.251, 1.66, 5.746], [2.963, 8.326, 10.718], [1.34, 2.154, 9.897], [5.596, 9.156, 10.008], [6.706, 8.83, 6.205], [8.045, 3.649, 5.901], [3.084, 9.407, 12.024], [4.988, 2.185, 10.579], [3.29, 5.213, 5.863], [6.944, 8.376, 12.116], [8.576, 2.522, 11.964], [4.774, 6.671, 9.047], [1.812, 1.797, 11.426], [5.622, 4.047, 8.971], [4.766, 4.733, 11.709], [8.936, 6.576, 11.808], [1.117, 7.121, 6.914], [4.522, 3.149, 11.869], [1.428, 1.684, 5.32], [7.371, 4.934, 5.072], [9.78, 4.975, 8.166], [9.932, 3.131, 12.715], [6.162, 5.963, 5.562], [6.855, 2.518, 5.924], [9.676, 9.382, 6.468], [8.59, 4.231, 7.341], [10.389, 1.69, 5.888], [5.901, 7.839, 9.114], [3.717, 4.89, 7.393], [0.492, 8.458, 6.222], [6.047, 9.614, 11.483], [9.322, 5.236, 9.674], [5.885, 2.496, 9.27], [7.991, 7.669, 11.08], [3.555, 9.057, 24.956], [3.484, 4.225, 19.348], [0.051, 2.775, 21.14], [5.045, 8.332, 19.649], [1.806, 2.656, 24.525], [1.806, 7.905, 24.523], [0.033, 4.156, 19.679], [7.057, 6.616, 24.892], [5.358, 0.376, 19.265], [3.555, 5.241, 23.425], [5.306, 7.904, 24.524], [3.522, 2.835, 20.966], [1.712, 3.038, 19.196], [7.049, 0.249, 21.268], [7.071, 5.449, 21.229], [0.059, 10.491, 23.424], [0.022, 7.958, 21.014], [5.271, 3.039, 19.228], [0.053, 3.807, 24.949], [5.304, 9.371, 23.136], [1.808, 1.65, 20.807], [5.3, 1.683, 20.807], [5.455, 6.741, 20.818], [0.065, 9.441, 19.574], [7.114, 4.165, 19.376], [7.032, 4.089, 17.332], [0.056, 6.617, 24.892], [3.557, 1.367, 24.898], [1.806, 4.12, 23.134], [7.014, 9.475, 19.554], [3.587, 9.718, 19.303], [8.808, 9.375, 23.132], [1.808, 1.394, 22.944], [8.809, 6.646, 22.938], [8.806, 2.654, 24.518], [0.057, 9.058, 24.949], [8.811, 1.613, 20.828], [7.053, 3.805, 24.945], [5.302, 1.392, 22.938], [7.057, 1.365, 24.889], [8.783, 6.858, 20.781], [1.686, 6.751, 20.828], [5.306, 6.643, 22.94], [7.085, 9.503, 17.521], [5.304, 2.655, 24.519], [8.805, 4.124, 23.13], [8.811, 1.395, 22.936], [0.055, 5.24, 23.423], [1.808, 6.642, 22.94], [7.056, 10.489, 23.423], [8.927, 2.941, 19.163], [3.556, 3.808, 24.951], [1.659, 5.528, 19.246], [7.055, 5.24, 23.423], [3.556, 10.49, 23.429], [0.041, 5.445, 21.294], [3.419, 9.585, 17.335], [7.087, 7.981, 21.036], [3.557, 5.769, 21.154], [3.542, 0.253, 21.227], [1.809, 9.369, 23.132], [8.807, 7.907, 24.52], [5.4, 5.543, 19.219], [3.556, 6.616, 24.895], [0.056, 1.366, 24.895], [5.303, 4.122, 23.129], [0.088, 0.241, 21.276], [7.056, 9.056, 24.949], [3.655, 4.193, 17.356], [8.853, 5.464, 19.294], [8.837, 0.22, 19.369], [8.785, 8.23, 19.247], [8.624, 0.95, 17.04], [0.233, 9.239, 17.547], [6.964, 1.399, 14.042], [9.297, 4.369, 16.394], [2.288, 3.687, 15.402], [8.732, 7.869, 16.854], [6.45, 5.018, 13.302], [1.596, 0.576, 16.702], [5.417, 5.843, 16.761], [0.567, 1.999, 12.452], [2.148, 8.304, 19.686], [1.951, 7.586, 16.843], [7.092, 2.756, 20.926], [1.738, 0.345, 19.251], [5.292, 9.332, 15.812], [5.275, 2.304, 16.948], [2.73, 6.269, 12.931], [9.549, 3.385, 14.222]]}, "structure_after_r2SCAN": {"cell_angstrom": [10.5, 10.5, 30.0], "elements": "O O O O O O O O O Si O O Si Si O Si Si Si O O O O O O O Si O O O O O Si O O O O O O O O O O Si Si Si O Si O O O Si O O O Si Si O O Si Si Si O Si O Si Si O O Si O Si Si O Hf O O Hf Hf Hf O O Hf Hf O O O O Hf O O O O Hf Hf Hf Hf Hf O O O O Hf Hf O O O Hf O Hf O O O Hf Hf O O Hf O O Hf O Hf O O O Hf Hf O O O O O O Hf O O O O O O O O O O Tl O Tl Tl Tl Tl Tl Tl Tl O O Tl O O Tl Tl Tl O", "tags": "011011101101010001010010001001110010000111001101111111010001000001001111211122121221111211221111112221122222122211212222221212211111221222121111111111111111111111", "positions_angstrom": [[2.528, 2.356, 7.587], [2.63, 8.615, 13.328], [9.502, 0.739, 10.187], [9.384, 2.866, 5.314], [2.946, 2.802, 11.939], [10.55, 4.532, 11.885], [7.176, 7.106, 9.835], [5.701, 1.542, 7.972], [7.468, 2.285, 9.569], [1.741, 7.941, 9.757], [9.777, 0.232, 5.584], [0.878, 6.723, 10.504], [1.121, 2.605, 8.361], [8.18, 1.478, 10.745], [4.651, 5.591, 5.044], [5.046, 5.304, 8.199], [5.757, 1.38, 6.36], [9.859, 9.791, 9.577], [10.267, 6.33, 7.4], [7.114, 0.433, 11.438], [6.161, 8.542, 7.702], [0.676, 4.146, 8.204], [4.7, 9.872, 12.266], [8.3, 8.687, 6.032], [2.06, 7.514, 8.185], [2.782, 2.344, 5.968], [2.327, 0.25, 11.6], [6.246, 7.569, 5.259], [6.214, 5.723, 7.167], [8.996, 8.799, 10.47], [0.88, 9.314, 9.697], [10.116, 5.788, 10.973], [2.756, 3.814, 5.28], [6.211, 10.37, 5.885], [5.297, 2.639, 13.248], [10.495, 1.789, 7.52], [9.468, 9.701, 8.038], [2.093, 6.323, 5.875], [4.251, 1.66, 5.746], [2.983, 8.332, 10.72], [1.36, 2.137, 9.889], [5.62, 9.174, 10.01], [6.706, 8.83, 6.205], [8.045, 3.649, 5.901], [3.114, 9.383, 12.039], [5.026, 2.159, 10.572], [3.29, 5.213, 5.863], [6.984, 8.434, 12.112], [8.626, 2.6, 11.82], [4.788, 6.674, 9.052], [1.827, 1.769, 11.42], [5.621, 4.049, 8.97], [4.749, 4.683, 11.686], [8.974, 6.621, 11.8], [1.117, 7.121, 6.914], [4.557, 3.098, 11.879], [1.428, 1.684, 5.32], [7.371, 4.934, 5.072], [9.78, 4.975, 8.166], [9.956, 3.17, 12.626], [6.162, 5.963, 5.562], [6.855, 2.518, 5.924], [9.676, 9.382, 6.468], [8.59, 4.231, 7.341], [10.389, 1.69, 5.888], [5.908, 7.852, 9.124], [3.717, 4.89, 7.393], [0.492, 8.458, 6.222], [6.073, 9.664, 11.478], [9.319, 5.252, 9.67], [5.894, 2.499, 9.258], [8.018, 7.712, 11.078], [4.546, 7.288, 24.65], [4.466, 2.467, 19.092], [1.041, 1.002, 20.839], [6.013, 6.586, 19.4], [2.798, 0.887, 24.22], [2.798, 6.136, 24.217], [1.026, 2.371, 19.369], [8.049, 4.847, 24.586], [6.342, -1.37, 18.937], [4.547, 3.472, 23.119], [6.298, 6.135, 24.218], [4.512, 1.062, 20.694], [2.726, 1.271, 18.92], [8.039, -1.535, 20.957], [8.071, 3.683, 20.932], [1.051, 8.723, 23.119], [1.028, 6.194, 20.675], [6.262, 1.294, 18.98], [1.045, 2.038, 24.643], [6.296, 7.603, 22.83], [2.798, -0.122, 20.508], [6.285, -0.095, 20.522], [6.446, 4.98, 20.524], [1.051, 7.691, 19.243], [8.111, 2.387, 19.113], [8.019, 2.324, 17.055], [1.048, 4.848, 24.586], [4.549, -0.402, 24.592], [2.798, 2.352, 22.828], [7.986, 7.678, 19.272], [4.559, 7.968, 18.978], [9.8, 7.606, 22.826], [2.8, -0.375, 22.638], [9.801, 4.877, 22.632], [9.798, 0.885, 24.213], [1.048, 7.29, 24.644], [9.8, -0.164, 20.513], [8.045, 2.036, 24.639], [6.294, -0.376, 22.632], [8.049, -0.404, 24.583], [9.787, 5.085, 20.477], [2.672, 4.983, 20.515], [6.298, 4.874, 22.634], [8.023, 7.634, 17.226], [6.296, 0.886, 24.213], [9.797, 2.355, 22.825], [9.803, -0.373, 22.63], [1.047, 3.471, 23.118], [2.8, 4.874, 22.634], [8.048, 8.72, 23.117], [9.897, 1.172, 18.896], [4.548, 2.039, 24.646], [2.641, 3.77, 18.936], [8.047, 3.472, 23.118], [4.548, 8.721, 23.123], [1.04, 3.677, 20.986], [4.418, 7.811, 17.01], [8.081, 6.203, 20.736], [4.547, 3.987, 20.843], [4.544, -1.524, 20.925], [2.8, 7.6, 22.826], [9.799, 6.138, 24.214], [6.426, 3.807, 18.92], [4.547, 4.847, 24.59], [1.048, -0.403, 24.59], [6.295, 2.353, 22.823], [1.053, -1.534, 20.959], [8.048, 7.288, 24.643], [4.696, 2.46, 17.104], [9.851, 3.709, 18.982], [9.809, -1.536, 19.013], [9.766, 6.469, 18.962], [9.538, -0.998, 16.648], [1.212, 7.476, 17.216], [7.365, 1.597, 14.073], [10.231, 2.614, 16.225], [3.346, 2.296, 15.128], [9.735, 5.965, 16.582], [6.712, 5.061, 12.992], [2.602, -1.216, 16.121], [6.454, 4.09, 16.525], [0.576, 2.012, 12.431], [3.157, 6.514, 19.342], [2.921, 5.784, 16.718], [8.078, 0.976, 20.653], [2.732, -1.43, 18.964], [6.306, 7.64, 15.528], [6.11, 0.372, 16.811], [2.739, 6.115, 12.941], [9.441, 3.404, 14.1]]}, "run_times": ["melt and quench of 2 cells with the learned potential PET-MAD, 64 runs (162 atoms): 2,665 to 5,609 s each on 4 vCPUs (AMD EPYC, Intel Xeon).", "r²SCAN relaxation, 119 runs (162 atoms): 107 to 829 s each on 16 vCPUs (AMD EPYC, Intel Xeon).", "HSE06 single point, 4 runs (162 atoms): 426 to 900 s each on 16 vCPUs (AMD EPYC, Intel Xeon)."]}